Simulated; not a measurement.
{"formula": "Li3P7", "space_group": "P2_12_12_1", "property": "spin–orbit splittings at the band edges", "method": {"name": "r²SCAN with spin–orbit coupling", "program": "dft", "known_error": "In our tests on 11 semiconductors with no atom heavier than tellurium, r²SCAN's split-off energies were typically 5% under the measured ones (in Carrier and Wei, arXiv:cond-mat/0403409), while its gaps are usually too narrow, and its spin splittings have had only one test against measurement (Sakano et al., arXiv:1205.3005)."}, "notes": ["The bands, and so the gap, were made self-consistent with spin–orbit coupling, with no atom moved.", "Coordinates of k are in the reciprocal axes of the conventional cell.", "The remaining notes are on the crystal's structure and ground state.", "The gap in r²SCAN is typically 20 to 30% too narrow, by our tests."], "structure": {"cell": {"a": 7.625, "b": 9.831, "c": 10.536}, "sites": [["Li", "4a", 0.0703, 0.0255, 0.0147], ["Li", "4a", 0.0977, 0.801, 0.8093], ["Li", "4a", 0.1508, 0.6929, 0.3161], ["P", "4a", 0.0334, 0.9298, 0.2343], ["P", "4a", 0.0339, 0.9436, 0.566], ["P", "4a", 0.0945, 0.6334, 0.0048], ["P", "4a", 0.1265, 0.2816, 0.0046], ["P", "4a", 0.1366, 0.0483, 0.3882], ["P", "4a", 0.1841, 0.4287, 0.6178], ["P", "4a", 0.218, 0.3747, 0.1805]], "relaxed_in": "r²SCAN", "starting_structure": "a calculated one from the Materials Project"}, "values": {"r²SCAN_gap_without_the_coupling_eV": 2.08, "r²SCAN_gap_with_the_coupling_eV": 2.08, "valence_top_at": "Γ", "conduction_bottom_at": "near k = (0.38, 0, 0)", "valence_spin_splitting_meV": 0, "valence_spin_splitting_coefficient_α_eV_Å": "under 0.05", "conduction_spin_splitting_meV": 4}, "ground_state": {"method": "r²SCAN", "program": "dft", "energy_above_hull_meV_per_atom": 3, "magnetic_order": "none"}, "notes_on_the_results": {"notes": ["Without the coupling, neither edge is a threefold level that lies clear of the other bands, so no split-off energy is given.", "Spins at the valence edge: the band's two branches lie within 1 meV of each other. Near Γ they have no splitting that is linear in k, or one with a coefficient under 0.05 eV Å. The fit gives about 0.009, which is too small to be resolved here.", "Spins at the conduction edge: the band's two branches lie 4.0 meV apart. The edge lies 0.103 Å⁻¹ from the zone-boundary point k = (0.5, 0, 0), where time reversal makes them meet, and 46 meV lower than the band there. That is more than the splitting, so the edge has been moved by something else, and no linear coefficient describes it."]}, "run_times": {"this_property": ["r²SCAN+SOC single point with band energies (40 atoms, 3×3×3 k-mesh, with a search for the band edges over many further k-points): 3.4 min on 16 vCPUs (AMD EPYC)."]}}